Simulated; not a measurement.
{"film": "amorphous In–Ga–Zn oxide (In:Ga:Zn = 2:1:3)", "defect": "one F in place of an O", "series": "F atoms in place of O in amorphous In–Ga–Zn oxide (In:Ga:Zn = 2:1:3), from site to site", "method": "Plane-wave PAW DFT in our DFT code, at the one k-point (¼, ¼, ¼) and at the film's own fixed lattice. r²SCAN found the structures, with the middle of a smooth cutoff at 330 eV in the searches and then at 540 eV. HSE06, DD-PBE0 and HISS are single points at those structures, at 510 eV. DD-PBE0 has 1/ε∞ = 0.26 of exact exchange, by the film's calculated ε∞, and HISS is a double range-separated hybrid. An even number of electrons was relaxed without spin, and then tested for a lower magnetic state in r²SCAN, but not in the hybrids. \"HSE06, relaxed\" is no single point, but has each structure converged again in HSE06. At each charge DFT relaxed starting structures about the site. Where a first round of those gave a form of the wanted sort, with an even number of electrons, a learned potential proposed more. The lowest form of that sort was taken, which needn't be the lowest in the cell. Where hops were searched, it then settled, step by step, into any lower minimum that it reaches with its charge kept, either over less than 0.2 eV or, if that minimum is no hop away, by a way no higher than its lowest hop. The film wasn't annealed about it. At +1 it's the ion F⁻ at the chosen O's site, or within 2.5 Å of it. At −1, r²SCAN searched for a form that traps two further electrons on metals, of which one lies within 4.2 Å of that site or of the ion. Where there is none, or the level (+1/−1) lies over the conduction edge, it's a shallow donor as far as this search shows, and any such trap is at most metastable. Its starts had the ion at or beside its site, so that form and level are for an ion that has had no time to diffuse away. Parting into a neutral vacancy and a distant ion is often lower, and is estimated apart, where both were calculated. That adds the vacancy's formation energy to that of the added ion that is its cell's lowest in r²SCAN, with no interaction or barrier. Charge 0 wasn't searched, since all three traps of one electron that we tested gave it to the band in a larger cell. A formation energy has the Fermi level at the same method's conduction edge, counts F from ½F₂ and O from ½O₂ at rest, and has Kumagai and Oba's correction for a charge's images. A level (q/q′) is the Fermi level at which those charges' lowest forms tie. Unless they say otherwise, levels are counted from the same method's conduction edge in the perfect cell, with its atoms at rest, so a positive one is in the band. The valence edge is that cell's highest filled level, and a level under it means that the holes would rather be in the band. Two charges' forms may lie at different places, and what is calculated from both then includes the energy of that move. The edges are from a 2×2×2 mesh through Γ. Electrons that spread over more than a quarter of the atoms are the band's, and give no value. Atoms' charges and spins, lengths and harmonic wavenumbers are r²SCAN's, the last with all but the defect's own atoms held. A free energy adds the ideal gases, those atoms' modes and an O₂'s spin states, less the chosen O's three modes for each O of the film that those atoms include or replace, and no other change in the film's vibrations or edges. To see whether the glass itself had relaxed, each of r²SCAN's forms was undone and relaxed, which can miss a gain. A form one hop away wasn't, and may include one. It's the end of a hop that was recorded, and others may end lower. In, Ga and Zn count as bonded to O, F or N within 2.65, 2.35 and 2.5 Å, and to Cl within 0.35 more. Two anions are bonded within 2.1 Å, or 2.3 with Cl. A metal's count of O leaves out an added O₂. Its bond to O is broken or made if it passes that length by 0.15 Å on both sides. Coordinates are in Å from the middle of the defect's anions, or from the O that has most of a lone hole, as are a form's distances to the chosen site and to other forms. The film's change leaves out any atom that is added or taken out, with its bonds.", "film's_making": "The film is modelled by 7 cubic, periodic and stoichiometric cells of 162 atoms, with no surface and no hydrogen of their own. A learned potential cooled each from a melt, at 10 K/ps from 1,900 to 700 K, at no pressure. 3 more of this film's cells were dropped for beginning to crystallise. r²SCAN relaxed the cells to zero pressure, though a cube keeps a shear stress of about 1 GPa, and aged them: it put a vacancy (neutral, and +2) or a proton at each O, or a hydride beside each metal atom, relaxed, undid that and relaxed again, and kept any form that was over 0.04 eV lower with no O–O or metal–metal bond. A wider search can still find lower ones. A sputtered or ALD film isn't made so, and its structure may differ.", "known_errors": "At 30 sites of ten such defects in three compositions, r²SCAN's search was repeated with up to twice the starts and other random shakes. Of their 55 forms, 51 kept their energy within 0.05 eV. The other four differed by 0.3 to 0.5 eV (20 to 35% of r²SCAN's mean gap), two each way, so a search can miss a lower form. The two that fell were among the five traps beside F or Cl, so the level (+1/−1) may well be too high, there by 0.15 eV. In cells four times as large, relaxed again in r²SCAN at the lower cutoff and with no new search, 55 formation energies moved by 0.13 eV, and 39 levels by 0.12 (root mean squares; both about 9% of that gap). Those of charged added O, of two holes and of two trapped electrons moved by up to 0.5. At the same structures, 16 r²SCAN levels differed in VASP by 0.04 eV, and 47 formation energies by 0.08 (root mean squares; 3 and 6% of that gap). From each method's conduction edge, 27 two-electron levels of added O, and of N, F or Cl in an O's place, lay on average 0.60 eV higher in r²SCAN than in the RPA with G₀W₀'s edge, and 0.42 higher in HSE06 (20 and 14% of G₀W₀'s gap). DD-PBE0's and HISS's differed from the RPA's by 2 and 4% of it (root mean squares).", "lab_check": "No energy or level of this defect in an amorphous film was compared with a measurement, so those and their trends with composition are unchecked. In crystals, the enthalpies of making ZnF₂ and GaF₃ from their metals' oxides and F₂, with O₂ given off, were compared with measured ones, at 298 K and with r²SCAN's harmonic modes. HSE06's were 2.5% off (0.05 eV for each F; a root mean square), within our bar of 0.2 eV, r²SCAN's and DD-PBE0's 3%, and HISS's 6%. In crystalline In₂O₃ and ZnO, r²SCAN's search found no form that traps further electrons. That agrees with measured films of In₂O₃ and (Mg,Zn)O, in which F is a shallow donor, though most of their F gives no carrier. HSE06's gap of amorphous InGaZnO₄ is 21% under measured ones, and DD-PBE0's and HISS's are 8 to 9% over.", "cell": {"atoms": "In24 Ga12 Zn36 O90", "side_Å": 12.56, "film's_density_g/cm³": 6.06}, "site": "cell 6, site 119 (In3Zn), an O that was chosen at random, apart from its cell's others", "that_O_in_the_perfect_film": {"its_metals_(and_how_many_O_each_has)": "In at 2.05 Å (5 O), Zn at 2.16 Å (5 O), In at 2.28 Å (6 O), In at 2.29 Å (6 O)", "Bader_charge_e": -1.27, "electron's_potential_energy_over_the_mean_at_O_eV": 0.33, "atoms_within_3.5_Å_of_it_xyz": "O 0.00 0.00 0.00; In 0.25 -1.55 -1.32; Zn 1.70 0.86 1.03; In -1.00 -0.62 1.95; In -0.14 1.75 -1.47; O 0.24 1.15 2.28; O 0.94 0.16 -2.53; Zn -2.64 0.14 -0.54; O -2.00 -1.65 -1.09; O 0.30 -2.35 1.74; O 1.57 2.47 -0.31; O -2.57 0.70 1.35; O -2.02 1.19 -2.18; O 3.14 -0.56 0.78; Zn -1.49 2.29 1.96; O -1.28 3.19 0.20; O 2.02 -2.73 -0.65"}, "cell's_gap_eV": {"r²SCAN": 1.0, "HSE06": 2.11, "DD-PBE0": 2.89, "HISS": 3.0, "HSE06, relaxed": 2.18}, "calculated_static_permittivity_in_the_correction": 14.4, "charges": [{"charge": "+1", "starting_structures": "23", "it_is": "a fluoride ion", "its_anions": [{"atom": "F", "its_metals_(and_how_many_O_each_has)": "In at 2.11 Å (4 O), In at 2.42 Å (5 O), Zn at 2.42 Å (4 O), In at 2.44 Å (5 O)", "Bader_charge_e": -0.8}], "from_the_chosen_site_Å": 0.1, "film's_change": {"furthest_move": "Zn by 0.42 Å", "bonds_broken": "1 Zn–O"}, "atoms_within_3.5_Å_xyz": "F 0.00 0.00 0.00; In 0.33 -1.62 -1.31; In -0.99 -0.65 2.11; Zn 1.92 0.95 1.14; In -0.06 1.88 -1.55; O 0.35 1.05 2.25; O 1.00 0.15 -2.40; Zn -2.60 0.15 -0.53; O -1.86 -1.63 -1.04; O -2.45 0.68 1.36; O 0.37 -2.28 1.73; O 1.64 2.45 -0.28; O -1.93 1.20 -2.12; Zn -1.39 2.28 1.95; O 3.20 -0.52 0.80; O -1.18 3.19 0.20; O 2.09 -2.69 -0.63", "its_own_atoms'_wavenumbers_cm⁻¹": [432, 239, 181], "formation_energy_eV": {"r²SCAN": -1.57, "HSE06": -1.39, "DD-PBE0": -1.06, "HISS": -1.12, "HSE06, relaxed": -1.36}, "of_which_the_images'_correction_in_r²SCAN_eV": 0.11, "to_add_for_a_free_energy_eV": {"against": "1 bar of F₂ and 0.2 bar of O₂", "250 °C": -0.08, "400 °C": -0.11}}, {"charge": "−1", "starting_structures": "46, of which 34 shared their charge with a band, or had no bond to hold it", "it_is": "a fluoride ion, with two electrons trapped near it", "its_anions": [{"atom": "F", "its_metals_(and_how_many_O_each_has)": "In at 2.12 Å (3 O), In at 2.15 Å (5 O)", "Bader_charge_e": -0.79}], "trapped_electrons": {"of_the_highest_filled_level": "In with 3 O has 23% (and gains 0.63 e), In with 5 O has 7% (and gains 0.21 e)", "closest_of_those_metals": "In–In at 3.21 Å, against 3.62 in the perfect film"}, "from_the_chosen_site_Å": 3.04, "film's_change": {"furthest_move": "O by 1.65 Å", "move_over_0.5_Å": "4 O, 1 Zn and 2 In", "bonds_broken": "3 In–O and 3 Zn–O", "bonds_made": "4 In–O and 1 Zn–O"}, "atoms_within_3.5_Å_xyz": "F 0.00 0.00 0.00; In -1.48 1.49 -0.26; In 1.32 -1.16 -1.23; O 2.11 -0.90 0.87; O -1.66 0.18 -1.98; Zn 2.61 0.96 0.20; O 2.11 0.89 -1.66; O -2.31 -1.65 0.56; In 1.27 0.11 2.59; O -0.80 0.20 2.79; In -2.04 -1.84 -1.50; O -0.18 -2.72 -1.59; O 1.92 2.00 1.76; O -0.40 2.96 -1.46", "its_own_atoms'_wavenumbers_cm⁻¹": [443, 253, 142], "trapped_electrons'_Kohn–Sham_level_from_the_conduction_edge_eV": {"r²SCAN": 0.17, "HSE06": -0.22, "DD-PBE0": -0.9, "HISS": -0.54, "HSE06, relaxed": -0.46}, "formation_energy_eV": {"r²SCAN": 1.39, "HSE06": 1.25, "DD-PBE0": 0.94, "HISS": 1.1, "HSE06, relaxed": 1.2}, "of_which_the_images'_correction_in_r²SCAN_eV": 0.06, "to_add_for_a_free_energy_eV": {"against": "1 bar of F₂ and 0.2 bar of O₂"}}], "between_the_charges'_forms_in_r²SCAN_Å": {"+1 and −1": 3.1}, "levels_from_the_conduction_edge_eV": {"(+1/−1)": {"r²SCAN": 1.48, "HSE06": 1.32, "DD-PBE0": 1.0, "HISS": 1.11, "HSE06, relaxed": 1.28}}, "stablest_of_these_charges_at_the_conduction_edge,_before_any_hop": {"r²SCAN": "+1", "HSE06": "+1", "DD-PBE0": "+1", "HISS": "+1", "HSE06, relaxed": "+1"}, "those_methods_agree_on_it": true, "formation_energy_of_this_site's_bare_vacancy,_before_any_settling_elsewhere,_by_charge_eV": {"+2": {"r²SCAN": 2.19, "HSE06": 2.34, "DD-PBE0": 3.05, "HISS": 3.43, "HSE06, relaxed": 2.36}, "0": {"r²SCAN": 3.15, "HSE06": 2.96, "DD-PBE0": 3.04, "HISS": 3.5, "HSE06, relaxed": 2.92}}, "energy_of_filling_it_from_½F₂,_with_electrons_at_the_conduction_edge_eV": {"from charge 0 to +1": {"r²SCAN": -4.73, "HSE06": -4.35, "DD-PBE0": -4.1, "HISS": -4.62, "HSE06, relaxed": -4.29}, "from charge +2 to +1": {"r²SCAN": -3.77, "HSE06": -3.73, "DD-PBE0": -4.11, "HISS": -4.56, "HSE06, relaxed": -3.73}}, "if_it_parts_into_that_vacancy_and_a_distant_ion": {"added_ions_compared_in_this_cell": 2, "formation_energy_of_the_lowest_at_−1_eV": {"r²SCAN": -2.88, "HSE06": -2.81, "DD-PBE0": -3.18, "HISS": -3.49, "HSE06, relaxed": -2.83}, "its_sum_with_the_neutral_vacancy's_eV": {"r²SCAN": 0.27, "HSE06": 0.15, "DD-PBE0": -0.14, "HISS": 0.01, "HSE06, relaxed": 0.09}, "that_sum_over_the_searched_form_at_−1_eV": {"r²SCAN": -1.11, "HSE06": -1.1, "DD-PBE0": -1.09, "HISS": -1.09, "HSE06, relaxed": -1.11}, "level_(+1/−1)_with_that_sum,_from_the_conduction_edge_eV": {"r²SCAN": 0.92, "HSE06": 0.77, "DD-PBE0": 0.46, "HISS": 0.57, "HSE06, relaxed": 0.73}, "note": "The bare vacancy is shallow in r²SCAN, so the band may take its electrons."}, "notes": ["At charge −1 the ion lies 3.0 Å from its site, so that form may be better seen as an added ion near a neutral vacancy.", "At charge −1, in r²SCAN and HSE06, the highest filled level lies over the conduction edge or within 0.3 eV of it, so in a larger cell the band may take its electrons.", "In r²SCAN, HSE06, DD-PBE0, HISS and relaxed HSE06 it's a shallow donor here, unless the ion can leave its site behind, and this form at −1 is at most metastable."], "note_on_the_runs": "A run of rough relaxations has up to four, with the time of all and the steps of the longest.", "run_times": ["rough r²SCAN relaxations of a search, in our DFT code, 29 runs (162 atoms): 113 to 1,696 s each on 4 vCPUs (AMD EPYC, Intel Xeon).", "relaxations with a learned potential, and not DFT (162 atoms): 6 s on one shared H100.", "r²SCAN relaxation and single point, in our DFT code, 4 runs (162 atoms): 141 to 274 s each on 8 vCPUs (AMD EPYC).", "single points in HSE06, DD-PBE0, HISS, with the search for lower states, in our DFT code, 2 runs (162 atoms): 70 s each on one H100.", "HSE06 relaxation and single point, in our DFT code, 2 runs (162 atoms): 24 to 27 s each on one H100.", "r²SCAN force constants by finite differences, in our DFT code, 3 runs (162 atoms): 200 to 532 s each on 8 vCPUs (AMD EPYC, Intel Xeon).", "the molecule F₂ in each method, with its modes, in our DFT code (2 atoms): 148 s on 8 vCPUs (AMD EPYC).", "the molecule O₂ in each method, in our DFT code (2 atoms): 46 s on one H200.", "rough r²SCAN relaxations of a search, in our DFT code (162 atoms): 36 s on 8 vCPUs (AMD EPYC).", "single points in HSE06, DD-PBE0, HISS, with the search for lower states, in our DFT code (162 atoms): 43 s on one H200.", "HSE06 relaxation and single point, in our DFT code (162 atoms): 19 s on one H200.", "single points in r²SCAN, HSE06, DD-PBE0, HISS, with the search for lower states, in our DFT code (162 atoms): 98 s on one H200.", "single points in HSE06, with the search for lower states, in our DFT code (162 atoms): 36 s on one H200."]}